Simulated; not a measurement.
{"formula": "Ta5Fe4Ru", "space_group": "P4/mmm", "property": "magnetic moments under pressure", "method": {"name": "r²SCAN, from cells of slightly less and more volume with the shape and atoms relaxed, at 0 K", "program": "dft", "known_error": "In our tests of r²SCAN on three strongly magnetic metals, the net moment's fall with pressure was within 12% of the measured one in two of them, but three times too small in YFe₂, and in 29 crystals whose d ln m/d ln V was 1 or more, another meta-GGA found no magnetic order in half, and typically differed by a factor of two in the rest."}, "notes": ["The values leave out spin–orbit coupling.", "The remaining notes are on the crystal's structure and ground state.", "r²SCAN puts the magnetic metals Cr, Fe and Co too low in energy beside many of their compounds, so one that has been made can seem unstable, most of all where that element is among its competing phases.", "r²SCAN can give a metal moments that are too large, or that the real one lacks, and can choose the wrong order."], "values": {"log_moment_slope_with_log_volume": 2.45, "hydrostatic_bulk_modulus_GPa": 221}, "structure": {"cell": {"a": 3.079, "c": 15.477}, "sites": [["Ta", "1a", 0, 0, 0], ["Ta", "2g", 0, 0, 0.1967], ["Ta", "2g", 0, 0, 0.3934], ["Fe", "2h", 0.5, 0.5, 0.0983], ["Fe", "2h", 0.5, 0.5, 0.2983], ["Ru", "1d", 0.5, 0.5, 0.5]], "relaxed_in": "r²SCAN", "starting_structure": "a calculated one from the Alexandria database"}, "ground_state": {"method": "r²SCAN", "program": "dft", "energy_above_hull_meV_per_atom": 41, "magnetic_order": "ferromagnetic"}, "notes_on_the_results": {"notes": ["With 2% less and more volume (steps of 0.02 in ln V), and the shape and atoms relaxed, in the same magnetic order, the pressure changes by +4.63 and −4.22 GPa, which is a bulk modulus of 221 GPa. Each 1% of volume changes a by 0.33% and c by 0.35%.", "The integral of the spin density's size, which is 0.92 μB per atom, changes by −4.74% when squeezed and by +5.06% when stretched, so d ln m/d ln V is 2.45. The net moment changes by −0.040 and +0.030 μB per formula unit."]}, "run_times": {"this_property": ["r²SCAN relaxation in a fixed cell, 5 runs (10 atoms, 576 k-points, spin-polarised): from 18 s to 23 s (both of those: 3 steps) on 16 vCPUs (AMD EPYC), summing to 97 s."]}}